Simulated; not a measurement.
{"formula": "CaMnSn", "space_group": "P4/nmm", "property": "electronic permittivity and Born charges", "method": {"name": "HSE06 perturbation theory, with the ions held, on the structure from r²SCAN, in its magnetic order", "program": "dft", "known_error": "In our tests of HSE06 on 15 magnetic insulators, beside four in which it gave no value or didn't finish, the electronic permittivity was typically 6% from the measured one, and no crystal's mean error was much over 10%, except in two compounds of Eu, whose values were 20 and 51% too high."}, "notes": ["The structure's stability wasn't tested in HSE06.", "The values leave out spin–orbit coupling.", "The remaining notes are on the crystal's structure and ground state.", "r²SCAN can choose the wrong magnetic order, or give one to a crystal that really has none."], "caution": "Some of these results are doubtful; see the notes after them.", "structure": {"origin_choice": 2, "cell": {"a": 4.507, "c": 7.428}, "sites": [["Ca", "2c", 0.25, 0.25, 0.3267], ["Mn", "2a", 0.75, 0.25, 0], ["Sn", "2c", 0.25, 0.25, 0.7737]], "relaxed_in": "r²SCAN", "starting_structure": "a measured one from the Crystallography Open Database"}, "values": {"electronic_permittivity": null, "refractive_index": null, "principal_refractive_indices": null, "birefringence": null, "reflectance_below_the_gap": null, "electronic_polarisability_Å3_per_formula_unit": null, "electronic_permittivity_tensor": null, "born_charges_e": null}, "ground_state": {"method": "r²SCAN", "program": "dft", "energy_above_hull_meV_per_atom": 0, "magnetic_order": "antiferromagnetic"}, "notes_on_the_results": {"notes": ["The numbers that follow are only as calculated, and are too unsure to count as results. The response to a field didn't converge with the k-points of our usual mesh, and a run on a finer one gave no result.", "Electronic permittivity ε∞, with the ions held: 14.65 in the plane of a and b and 12.41 along c, with a mean of 13.91. Well below the gap and above the vibrations, the mean gives a refractive index of 3.729, and the birefringence is 0.305, with the lower index for a field along c.", "Born charges in e, as means over directions: Ca +2.45, Mn +0.71 (principal values +0.18, +0.97 and +0.97), Sn −3.15 (principal values −3.34, −3.34 and −2.78).", "Where the gap without exact exchange is narrow or closed, as it is here, HSE06's electronic permittivity can be far off.", "The remaining notes are on the crystal's structure and ground state.", "Calculated moments can open a gap as narrow as this crystal's in one that is really a metal, as r²SCAN's do in TaSe₂, though a real gap may also be wider."]}, "run_times": {"this_property": ["HSE06 single point (12 atoms, 32 k-points, spin-polarised): 19 s on 16 vCPUs (AMD EPYC).", "HSE06 DFPT permittivity and Born charges with their ground state (12 atoms, 32 k-points, spin-polarised): 12 min on 32 vCPUs (AMD EPYC).", "PBEsol+U single point, 6 runs (12 atoms, spin-polarised): from 5 s (32 k-points) to 36 s (288 k-points) on 4 vCPUs, summing to 96 s.", "PBEsol+U search for the lowest filling of the orbitals, 2 runs (12 atoms, 16 k-points, spin-polarised, light settings): 5 to 7 s each on 4 vCPUs.", "PBEsol+U single point with band energies (12 atoms, 288 k-points, bands at 102 k-points, spin-polarised): 21 s on 16 vCPUs (AMD EPYC).", "PBEsol+U single point with band energies, 2 runs (12 atoms, 288 k-points, spin-polarised): 39 s (bands at 5 k-points) and 50 s (bands at 12 k-points) on 4 vCPUs (Intel Xeon).", "HSE06 DFPT permittivity and Born charges with their ground state, unfinished (12 atoms, 128 k-points, spin-polarised): 10 h on 32 vCPUs (Intel Xeon).", "Together these used 327 vCPU-hours."]}}